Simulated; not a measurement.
{"formula": "Ca2PdPt3Sb4", "space_group": "P-4m2", "property": "orbital make-up of the electronic states", "method": {"name": "r²SCAN, with Löwdin's projections of the states", "program": "our DFT code", "known_error": "In our tests on 61 crystals, our DFT code and VASP agreed within 0.05 eV on a centre and 1 point on a share nine times in ten, but another choice of orbitals often changes a share by 10 to 60% of itself, and typically moves a centre by 0.1 eV, or by 0.3 for an early metal's d and 0.7 for a metal's p."}, "notes": ["Our DFT code projects the states on free atoms' orbitals, made orthogonal by Löwdin's method, and our own script averages over energy, so counts and shares are approximate.", "A shell's centre is the mean energy of the middle 80% of its filled states, over all its element's atoms, and its marks are the means around their 10% and 90% points. Its count includes its share of the bonds, so a formally empty shell has one too.", "Energies are from the Fermi level, and states are counted down to −12 eV, or −17 for Sb 5s and Sb 5p. A shell may have gaps between its marks, so its centre is a mean and needn't be a level. Weight in a distant band can pull a mark far out, and the centre too.", "Densities of states are of both spins, and are converged to about 5%, except beside narrow peaks and in dips. Those at the Fermi level are averaged over about 0.1 eV, so beside a steep edge they take in its tail.", "The rest of the states lies in shells that aren't named, such as most elements' outer s, or in no orbital, as between the atoms. Most metals' empty p shells aren't projected on, so their neighbours' counts and shares take in part of that weight.", "The empty d shell of Ca is projected on for the shares, and not for the counts.", "The d shell of Ca is wide enough to take in part of the neighbours' states, so its weight at the Fermi level can be too high.", "These states are calculated without spin–orbit coupling, which would split Pt 5d and Sb 5p."], "structure": {"cell": {"a": 4.597, "c": 10.727}, "sites": [["Ca", "2g", 0, 0.5, 0.2317], ["Pd", "1a", 0, 0, 0], ["Pt", "1b", 0.5, 0.5, 0], ["Pt", "2g", 0, 0.5, 0.6291], ["Sb", "1c", 0.5, 0.5, 0.5], ["Sb", "1d", 0, 0, 0.5], ["Sb", "2g", 0, 0.5, 0.8705]], "relaxed_in": "r²SCAN", "starting_structure": "a calculated one from the Alexandria database"}, "values": {"filled_shells": {"Pd 4d": {"electrons_per_atom": 9.4, "centre_eV": -3.19, "lower_mark_eV": -4.8, "upper_mark_eV": -1.5}, "Pt 5d": {"electrons_per_atom": 9.2, "centre_eV": -3.7, "lower_mark_eV": -5.5, "upper_mark_eV": -1.7}, "Sb 5s": {"electrons_per_atom": 1.7, "centre_eV": -9.9, "lower_mark_eV": -11.8, "upper_mark_eV": -2.9}, "Sb 5p": {"electrons_per_atom": 3.6, "centre_eV": -3.88, "lower_mark_eV": -6.5, "upper_mark_eV": -0.7}}, "states_at_the_fermi_level_per_eV_per_atom": 0.43, "mean_states_per_eV_per_atom_in_ranges_from_the_fermi_level": {"−1.5 to 0 eV": 0.54, "−0.3 to 0 eV": 0.52, "0 to 0.3 eV": 0.36, "0 to 1.5 eV": 0.32}, "shares_at_the_fermi_level_percent": {"Sb 5p": 41, "Pt 5d": 21, "Ca 3d": 13, "Pd 4d": 8, "Sb 5s": 6, "the rest": 11}, "states_at_the_fermi_level_per_eV_per_atom_of_its_element": {"Ca 3d": 0.27, "Pd 4d": 0.36, "Pt 5d": 0.31, "Sb 5s": 0.069, "Sb 5p": 0.44}}, "ground_state": {"method": "r²SCAN", "program": "our DFT code", "energy_above_hull_meV_per_atom": 72, "magnetic_order": "none"}, "notes_on_the_results": {"notes": ["Within 1.5 eV of the Fermi level the density of states, per eV and atom and averaged over about 0.1 eV, is highest (0.66) at −1.00 eV. Within 1.5 eV of the Fermi level it is lowest (0.28) at the upper end of that range."]}, "run_times": {"this_property": ["Our DFT code, r²SCAN single point with density of states, 2 runs (10 atoms, 256 k-points, 1,176-point k-mesh for the density of states): 37 to 46 s each on 16 vCPUs (AMD EPYC).", "Of these, the runs added for the analysis of the shells (methods run: r²SCAN) used 12 vCPU-minutes.", "Of these, the runs added for the analysis of the Fermi level (methods run: r²SCAN) used 9.9 vCPU-minutes.", "A calculation may also rest on runs that weren't added for it."]}}